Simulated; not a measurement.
{"formula": "Cs2KIrI6", "space_group": "Fm-3m", "property": "Mössbauer parameters", "of": {"nucleus": "193Ir"}, "method": {"name": "r²SCAN+rVV10", "program": "dft", "known_error": "In our tests its isomer shifts missed 7 measured ones by 0.12 mm/s on average, of a range of 2.5, but none was in an alloy."}, "notes": ["The parameters are for atoms at rest. They are calculated with harder PAW data than usual. Velocities are for the γ ray of 73 keV.", "The isomer shift is against Ir metal, from the density at the nucleus by a straight line that is fitted to the measured shifts of 7 sites. So few sites make the known error itself unsure, and five of them are complex ions, which we calculated in salts of our own choice.", "The values leave out spin–orbit coupling.", "The remaining notes are on the crystal's structure and ground state.", "In our tests on compounds of Rh, Ir, Pd, Pt or Au with oxygen or a halogen, the gap in r²SCAN+rVV10 was typically 30 to 50% narrower than HSE06's, which may itself be too wide.", "With spin–orbit coupling a gap in r²SCAN+rVV10 is usually too narrow, so it needn't be nearer the real one than the gap without."], "structure": {"cell": {"a": 11.883}, "sites": [["Cs", "8c", 0.25, 0.25, 0.25], ["K", "4a", 0, 0, 0], ["Ir", "4b", 0.5, 0.5, 0.5], ["I", "24e", 0.2746, 0, 0]], "relaxed_in": "r²SCAN+rVV10", "starting_structure": "a calculated one from the Alexandria database"}, "values": {"sites": {"Ir": {"isomer_shift_mm_per_s": -1.88, "quadrupole_splitting_mm_per_s": 0}}}, "ground_state": {"method": "r²SCAN+rVV10", "program": "dft", "energy_above_hull_meV_per_atom": 62, "magnetic_order": "none"}, "notes_on_the_results": {"notes": ["By Löwdin's projections, Ir's d orbitals hold 7.99 electrons. These counts move charge from anions to cations, so they compare only between sites with like neighbours, and to about 0.03 electron."]}, "run_times": {"this_property": ["r²SCAN+rVV10 single point with electric field gradients (10 atoms, 5×5×5 k-mesh, 800 eV cutoff): 63 s on 4 vCPUs (Intel Xeon).", "r²SCAN+rVV10 single point (10 atoms, 5×5×5 k-mesh): 29 s on 4 vCPUs (Intel Xeon).", "Together these used 6.1 vCPU-minutes."]}}